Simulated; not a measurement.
{"material": "amorphous Ta₅₉Al₂₅Ba₁₆ oxide", "family": "optical oxide films and glasses", "design": {"base": "Ta", "second": "Al", "second_percent": 25, "third": "Ba", "third_percent": 16, "fourth": null, "fourth_percent": 0}, "nominal_atomic_percent": {"Al": 8.31, "Ba": 5.32, "O": 66.78, "Ta": 19.6}, "method": "The learned potential PET-MAD-S 1.6 cooled 6 melts of about 100 atoms (starting temperature 4300 to 4500 K) at 95 to 98 K/ps, with its pressure corrected to DFT's, to 45% of their starting temperature, and then to 300 K in a few ps. r²SCAN+rVV10 then relaxed each glass's atoms and volume at 0 K. Springs kept the hot anions from pairing. So fast a quench leaves more disorder than a real glass has, and the composition may really crystallise or unmix. VASP then calculated the cells in r²SCAN+rVV10 at one k-point, without spin. A cell counts as relaxed if no force is over 0.15 eV/Å. A learned potential proposes how the ions follow a strain or a field, and directions in which it slides are pinned. That can leave one cell's modulus a fifth too high. The moduli are Voigt's averages, an upper bound. Neighbours are counted within 1.32 times the cation's usual distance to its three nearest anions, and their means are over the cations. The mean bond length averages each kind of bond's median. The formation energy is from the elements' crystals and molecules, whose runs had their own cutoff and k-meshes, with no correction. The electrons' responses are plain r²SCAN's. The spectrum is of independent electrons on a finer mesh, with the empty bands raised by HSE06's shift. Tauc's line is fitted where α is 30,000 to 200,000 per cm, and no gap is given where it ends well below the cells' lowest transitions. The index is at 633 nm, from ε∞ in a finite field, with that spectrum's dispersion.", "check_against_measurements": {"summary": "Against measurements on dense films and bulk glasses of oxides and oxynitrides, this method's mean error, and its root-mean-square error in a change, were: density 1% low and 5% (45 cases); Young's modulus 18% low and 21% (29 cases); index 1% high and 3% (34 cases); dielectric constant κ 3% low and 37% (76 cases); Tauc gap 13% low and 23% (31 cases, and 1 with no value). Over amorphous materials of all sorts, they were 1% high and 2% for 50 bond lengths, and 1% high and 13% for 53 coordination numbers. No formation energy or thermal conductivity was compared.", "properties": {"density": {"bar": "met", "least_change_taken_as_resolved": "12%"}, "Young's modulus": {"bar": "missed, with an error in a change of 21% (23% among films), against a bar of 11% and 64% for predicting no change", "least_change_taken_as_resolved": "26%"}, "refractive index": {"bar": "missed, with an error in a change of 4.1% among films, against a bar of 3.5% and 19% for predicting no change", "least_change_taken_as_resolved": "7%"}, "dielectric constant κ": {"bar": "missed, with an error in a change of 37% (45% among films), against a bar of 15% and 90% for predicting no change", "least_change_taken_as_resolved": "57%"}, "Tauc gap": {"bar": "missed, with an error in a change of 23%, against a bar of 9% and 39% for predicting no change", "least_change_taken_as_resolved": "26%"}, "mean bond length": {"bar": "missed, with an error in a change of 2.7% among films, against a bar of 2% and 22% for predicting no change", "least_change_taken_as_resolved": "4%"}, "mean coordination number": {"bar": "missed, with an error in a change of 13% (15% among films), against a bar of 10% and 69% for predicting no change", "least_change_taken_as_resolved": "17%"}}}, "density_g_per_cm3": {"mean": 6.539, "standard_error": 0.073, "cells": 6}, "youngs_modulus_gpa": {"mean": 87.865, "standard_error": 4.279, "cells": 6}, "refractive_index": {"mean": 1.938, "standard_error": 0.014, "cells": 4}, "static_dielectric_constant": {"mean": 13.943, "standard_error": 0.731, "cells": 4}, "tauc_gap_ev": {"mean": 4.891, "standard_error": 0.04, "cells": 4}, "mean_coordination": {"mean": 5.765, "standard_error": 0.093, "cells": 6}, "mean_bond_length_angstrom": {"mean": 2.127, "standard_error": 0.016, "cells": 6}, "formation_energy_ev_per_atom": {"mean": -3.146, "standard_error": 0.005, "cells": 6}, "reuss_lower_bound_on_youngs_modulus_gpa": 74.159, "neighbours": {"Al": {"O": {"number": 4.44, "median_distance_angstrom": 1.787}}, "Ba": {"O": {"number": 8.438, "median_distance_angstrom": 2.81}}, "O": {"Al": {"number": 0.552, "median_distance_angstrom": 1.787}, "Ba": {"number": 0.672, "median_distance_angstrom": 2.81}, "Ta": {"number": 1.644, "median_distance_angstrom": 1.961}}, "Ta": {"O": {"number": 5.602, "median_distance_angstrom": 1.961}}}, "spectrum": {"note": "Near and below the gap it includes the defect states that so fast a quench leaves.", "photon_energy_ev": [3.9, 4.4, 4.9, 5.4, 5.9, 6.4, 6.9, 7.4, 7.9], "epsilon_2": [0.0, 0.0, 0.045, 0.458, 1.595, 3.035, 3.866, 4.173, 4.104]}, "notes_on_the_results": {"remarks": ["HSE06's highest filled and lowest empty levels at Γ, which may be a defect's, lie 4.71, 4.72, 4.63, 4.83 eV apart in the cells. It puts the six levels on each side of the gap 1.08 eV further apart, on average, than r²SCAN does.", "Tauc's line is fitted to the cells' mean r²SCAN spectrum of independent electrons, raised by that much, where α is 30,000 to 200,000 cm⁻¹. α first reaches 10,000 cm⁻¹ at 5.05 eV and 100,000 cm⁻¹ at 5.65 eV.", "The cells' own indices are 1.966, 1.917, 1.957, 1.911, and those cells' mean density is 6.496 g/cm³."]}, "run_times": ["melt and quench on the learned potential PET-MAD-S 1.6 (with VASP's single points, to correct its pressure), 6 runs (99 to 102 atoms): 6,696 to 7,727 s each on 4 vCPUs (AMD EPYC).", "r²SCAN+rVV10 relaxation in VASP, 6 runs (99 to 102 atoms): 530 to 1,729 s each on 16 vCPUs (AMD EPYC, Intel Xeon).", "r²SCAN response to a field in VASP, 4 runs (99 to 102 atoms): 1,496 to 3,084 s each on 16 vCPUs (AMD EPYC, Intel Xeon).", "r²SCAN+rVV10 force constants in VASP, 4 runs (99 to 102 atoms): 466 to 934 s each on 16 vCPUs (AMD EPYC, Intel Xeon).", "r²SCAN+rVV10 elastic constants in VASP, 6 runs (99 to 102 atoms): 766 to 1,276 s each on 16 vCPUs (AMD EPYC, Intel Xeon).", "HSE06 levels in VASP, 4 runs (99 to 102 atoms): 143 to 382 s each on 16 vCPUs (AMD EPYC).", "r²SCAN optical spectrum in VASP, 4 runs (99 to 102 atoms): 580 to 981 s each on 16 vCPUs (AMD EPYC, Intel Xeon)."]}